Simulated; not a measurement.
{"defect": "interstitial C", "place": "0.1 Å into the amorphous SiO₂ from interface 3, the second interface of SiO₂ with HfO₂", "stack": "HfO₂/SiO₂ on Si(001) (model 2)", "series": ["an interstitial at one place by the interface (at atom O236) in a stack of HfO₂/SiO₂ on Si(001) (model 2), by its element"], "model": "The clean cell has 289 atoms and is 10.9 × 10.9 Å in the plane. It repeats 16 Å of Si, 6 Å of amorphous SiO₂, 11 Å of amorphous HfO₂ and 6 Å of amorphous SiO₂, with no vacuum. The cell is a periodic stack of 16 Å of Si(001), at its own r²SCAN lattice in the plane, and 11 Å of amorphous HfO₂, of about 9.3 g/cm³, with 6 Å of amorphous SiO₂ between them on each side. The channel's two faces have 24 Si–O and 4 Si–H bonds, and 2 Si–Si between their own atoms. The film has just enough oxygen to close every shell. The learned potentials NEP89 and PET-MAD melted the film and cooled it over about 160 ps, with restraints that kept the faces' chosen bonds, the layers and a small dipole, and kept it from crystallising. It was chosen from several such quenches for a clean gap and a weak field in the channel, in r²SCAN. r²SCAN made and undid 48 defects in it, to let it settle, and relaxed its atoms and its period. A real interface has many local structures, and this is only one model. The disorder of so small a cell leaves a built-in field of about 0.6 V/nm in the film, in HSE06, which shifts its levels with depth.", "method": "Plane-wave PAW DFT in our DFT code, with waves that fade out about a cutoff of 510 eV and end at 561, the one k-point (¼, ¼, ¼) and 0.01 eV of Gaussian smearing. The meta-GGA r²SCAN and the screened hybrid HSE06 each relaxed all the atoms, at a fixed lattice. The learned potential PET-MAD, which knows no charge, relaxed 110 starts near this site and proposed 31 forms. Rough neutral single points, and then the relaxed states' orbitals, suggested which charges could be stable with the Fermi level between about -1.6 and 2.7 eV on HSE06's scale below. No charge past ±4 was tried, nor past ±2 in a cell that differs from the clean one only by an O atom or an added H. r²SCAN relaxed the likeliest forms, and some that were built by rule, with the charge +2, +1, 0, −1 or −2. In each charge that it held, it also relaxed any new form among the lowest two that another learned potential found from those forms and 32 or more distortions. That search had two rounds, whose starts and forms are counted together, repeats included. The second had more and other distortions, and handed up to twice as many forms to r²SCAN. HSE06 relaxed the lowest of them and further starts, with the charge +2, +1, 0, −1 or −2. Each charge's lowest state was then solved again, in every functional, with a free spin and a search for lower electronic states. A charge counts only if it stays at the defect. Its periodic images are removed by this study's own solution of Komsa and Pasquarello's model, with a Gaussian charge and a fitted dipole between layers of calculated permittivity, lined up at the far atoms. As a check, HSE06 relaxed each state again in a cell of twice the area, without that search. A layer's band edges are calculated apart, in the same functional on a k-mesh, and lined up by the potential at its inner atoms. They are the bulk material's, and lack a thin layer's confinement, though a monolayer's are those of the lone sheet. A crystal's have r²SCAN's shift from spin–orbit coupling, which nothing else has, and a glass's lie in the tails of its bands. No energy has vibrations or temperature.", "known_errors": "Against 10 measured levels of dangling bonds at Si and SiC under SiO₂, HSE06 was 0.58 eV off on average (28% of the gap). That failed our check, as it did no better between like cases than predicting no change. On Si its +1/0 levels were on average 0.31 eV too low (28%), and its 0/−1 levels 0.13 eV too high (12%). On SiC those of a C adatom over a second-layer C, which may not be the measured centre, were 2.01 eV too high (62%). Against 46 measured levels of main-group defects in bulk crystals, placed in the middle of such stacks' channels, HSE06 gave a value for 43, and was 0.13 eV off on average (7% of the gap). That missed our marks, but beat predicting no change between like cases. Against 24 measured levels of transition metals placed likewise, HSE06 was 0.18 eV off on average (13% of the gap). That passed our check. Against 9 measured levels in insulators, which are less surely assigned, HSE06 gave a value for 7, and was 0.54 eV off on average (8% of the insulator's calculated gap), mostly too low. That missed our marks, but beat predicting no change between like cases. Against 36 measured valence offsets at insulators, HSE06 was 0.73 eV off on average (36% of their size), mostly too low. That missed our marks, but beat predicting no change between like cases. HSE06's isotropic hyperfine couplings were a median of 22% from 9 measured ones. That missed our marks, but beat predicting no change between like cases. This stack's HSE06 barrier for holes from Si into amorphous SiO₂, as a mean over its interfaces, is 0.63 eV (14%) under the median of 4 laboratories' measurements. This stack's HSE06 barrier for holes from amorphous HfO₂ into amorphous SiO₂, as a mean over its interfaces, is 0.32 eV (32%) under the median of 2 laboratories' measurements. This stack's HSE06 barrier for electrons from the valence edge of Si into amorphous SiO₂, as a mean over its interfaces, is 0.60 eV (14%) under the median of 2 laboratories' measurements. A 4×4 k-mesh moved r²SCAN's formation energies of seven defects by up to 0.03 eV (about 1%) in a stack on Si that is 12 Å wide, and a Si vacancy's by 0.18 eV (about 5%) in one of 11 Å. The search for forms had one round unless the method says two, and it can miss a lower one, above all in a glass. After one round, a harder search put some charge over 0.1 eV lower in r²SCAN in 18 of 70 random defects, by 0.55 eV on average (19% of those formation energies) and up to 1.3. After two, a third round did so in 8 of 50 others, by 0.47 eV on average (23% of those formation energies) and up to 1.0. A state with fewer than two unpaired electrons had our DFT code's light search for lower electronic states, and its standard one lowered none of 180 such states. In 139 defects, VASP's r²SCAN levels on the same structures differed by 0.02 eV on average (0.8% of the first layer's HSE06 gap).", "notes": ["In HSE06 these atoms have left their sites in the clean stack, by up to 1.6 Å: in charge +2, +1, 0 and −1, O236. The energies and levels of such a charge include that rearrangement.", "A cell of twice the area moves HSE06's energy of charge +2 by +0.26 eV and +1 by +0.21 eV, so the values aren't converged to better than that.", "The defect may have further levels in its own layer's wider gap, since a charge whose orbital lies in the bands of Si can't be kept on it here."], "conventions": "Edges, levels and orbitals count from each functional's own valence edge of Si, where that layer comes nearest to the defect. A formation energy has the Fermi level there, and exchanges atoms with graphite. A solid element has its r²SCAN structure, a dense k-mesh, and no spin unless it's Cr, Mn, Fe, Co or Ni. Atoms keep their numbers in the clean stack. The near atoms' places count from the defect's centre, with z across the layers. Each is at its periodic image nearest that, so a bond may cross the cell's edge. An IAO charge is an atom's charge in our DFT code's intrinsic atomic orbitals. A distortion includes any shift of whole layers against each other, which so small a cell can exaggerate.", "band_edges_eV": {"HSE06": {"Si": {"valence": 0.0, "conduction": 1.13}, "amorphous HfO₂": {"valence": -2.75, "conduction": 2.81}, "amorphous SiO₂": {"valence": -3.59, "conduction": 3.88}}, "HISS": {"Si": {"valence": 0.0, "conduction": 1.41}, "amorphous HfO₂": {"valence": -3.12, "conduction": 3.23}, "amorphous SiO₂": {"valence": -4.09, "conduction": 4.45}}, "TASK": {"Si": {"valence": 0.0, "conduction": 1.0}, "amorphous HfO₂": {"valence": -2.51, "conduction": 2.81}, "amorphous SiO₂": {"valence": -3.35, "conduction": 5.14}}, "r²SCAN": {"Si": {"valence": 0.0, "conduction": 0.76}, "amorphous HfO₂": {"valence": -2.27, "conduction": 2.17}, "amorphous SiO₂": {"valence": -3.01, "conduction": 3.35}}, "G₀W₀ from HSE06, in the bulk crystal, on HSE06's scale, with no like correction to the defect's levels": {"known_error": "G₀W₀'s edges aren't shown to be better than the hybrids'. It has no vertex terms or vibrations, its gap of Si is 1.41 eV, or 26% over the 1.12 measured at room temperature, and a start from r²SCAN made seven crystals' gaps 6 to 15% narrower.", "Si": {"valence": -0.55, "conduction": 0.86}}}, "lowest held charges as the Fermi level rises through the gap of Si": {"HSE06": ["+2", "0", "−1"], "HISS": ["+2", "0", "−1"], "TASK": ["+2", "0", "−1"], "r²SCAN": ["+2", "0"]}, "charge_transition_levels": [{"charges": "+2/+1", "eV": {"HSE06": 0.68, "HISS": 0.73, "TASK": 0.49, "r²SCAN": 0.37}, "against Si": {"in the gap": ["HSE06", "HISS", "TASK", "r²SCAN"]}, "in_HSE06": {"both_charges_can_be_the_lowest": false, "mass_weighted_distortion_angstrom_root_u": 4.7, "from the edges of Si, eV": {"over_valence": 0.68, "under_conduction": 0.44}, "from the edges of amorphous HfO₂, eV": {"over_valence": 3.43, "under_conduction": 2.13}, "from the edges of amorphous SiO₂, eV": {"over_valence": 4.27, "under_conduction": 3.2}, "eV in a cell of twice the area": 0.62}}, {"charges": "+2/0", "eV": {"HSE06": 0.61, "HISS": 0.73, "TASK": 0.13, "r²SCAN": 0.28}, "against Si": {"in the gap": ["HSE06", "HISS", "TASK", "r²SCAN"]}, "in_HSE06": {"both_charges_can_be_the_lowest": true, "mass_weighted_distortion_angstrom_root_u": 23.2, "note": "The two charges differ in their bonds, so the distortion and any relaxation energy include that rebonding, which may have a barrier.", "from the edges of Si, eV": {"over_valence": 0.61, "under_conduction": 0.51}, "from the edges of amorphous HfO₂, eV": {"over_valence": 3.36, "under_conduction": 2.2}, "from the edges of amorphous SiO₂, eV": {"over_valence": 4.2, "under_conduction": 3.27}, "eV in a cell of twice the area": 0.47}}, {"charges": "+1/0", "eV": {"HSE06": 0.54, "HISS": 0.73, "TASK": -0.22, "r²SCAN": 0.19}, "against Si": {"in the gap": ["HSE06", "HISS", "r²SCAN"], "under the valence edge": ["TASK"]}, "in_HSE06": {"both_charges_can_be_the_lowest": false, "mass_weighted_distortion_angstrom_root_u": 23.7, "note": "The two charges differ in their bonds, so the distortion and any relaxation energy include that rebonding, which may have a barrier.", "from the edges of Si, eV": {"over_valence": 0.54, "under_conduction": 0.58}, "from the edges of amorphous HfO₂, eV": {"over_valence": 3.29, "under_conduction": 2.27}, "from the edges of amorphous SiO₂, eV": {"over_valence": 4.13, "under_conduction": 3.34}, "eV in a cell of twice the area": 0.32}}, {"charges": "0/−1", "eV": {"HSE06": 1.13, "HISS": 1.32, "TASK": 0.77, "r²SCAN": 0.77}, "against Si": {"over the conduction edge": ["HSE06", "r²SCAN"], "in the gap": ["HISS", "TASK"]}, "in_HSE06": {"both_charges_can_be_the_lowest": true, "from the edges of Si, eV": {"over_valence": 1.13, "under_conduction": 0.0}, "from the edges of amorphous HfO₂, eV": {"over_valence": 3.87, "under_conduction": 1.68}, "from the edges of amorphous SiO₂, eV": {"over_valence": 4.71, "under_conduction": 2.76}, "at the fixed atoms of charge −1": {"vertical_level_eV": -0.05, "relaxation_energy_eV": 1.17}, "eV in a cell of twice the area": 1.17}}], "U = E(q+1) + E(q−1) − 2E(q), in eV, by q": {"+1": {"HSE06": -0.14, "HISS": 0.0, "TASK": -0.71, "r²SCAN": -0.18}, "0": {"HSE06": 0.58, "HISS": 0.58, "TASK": 0.99, "r²SCAN": 0.58}}, "charge_states": [{"charge": "+2", "formation_energy_eV": {"HSE06": 2.77, "HISS": 2.59, "r²SCAN": 3.43}, "in_HSE06": {"net_spin_moment_mu_B": 0, "atoms": [{"atom": "C290", "bonds_angstrom": {"O236": 1.253, "O167": 1.299, "Si130": 1.879}, "bond_angles_degrees": [113.9, 119.0, 122.4], "iao_charge": 0.31}, {"atom": "Si130", "bonds_angstrom": {"O282": 1.583, "O189": 1.592, "O248": 1.654, "C290": 1.879}, "bond_angles_degrees": [94.8, 103.9, 112.8, 113.1, 114.9, 115.1], "iao_charge": 1.64, "iao_charge_in_the_clean_stack": 1.79}, {"atom": "O167", "bonds_angstrom": {"C290": 1.299, "Si286": 1.681}, "bond_angles_degrees": [117.5], "iao_charge": -0.53, "iao_charge_in_the_clean_stack": -0.91}, {"atom": "O236", "bonds_angstrom": {"C290": 1.253, "Hf198": 2.542, "Hf183": 2.543}, "bond_angles_degrees": [103.8, 119.2, 128.4], "iao_charge": -0.5, "iao_charge_in_the_clean_stack": -0.88}, {"atom": "Hf148", "bonds_angstrom": {"O128": 1.946, "O230": 1.963, "O175": 2.032, "O143": 2.138, "O251": 2.192, "O219": 2.383}, "iao_charge": 1.58, "iao_charge_in_the_clean_stack": 1.58}, {"atom": "O278", "bonds_angstrom": {"Hf231": 1.898, "Hf190": 2.058}, "bond_angles_degrees": [110.9], "iao_charge": -0.72, "iao_charge_in_the_clean_stack": -0.74}, {"atom": "Hf150", "bonds_angstrom": {"O274": 1.95, "O234": 1.998, "O224": 2.052, "O154": 2.152, "O265": 2.165}, "iao_charge": 1.61, "iao_charge_in_the_clean_stack": 1.61}, {"atom": "O207", "bonds_angstrom": {"Hf213": 1.995, "Hf158": 2.232, "Hf267": 2.246}, "bond_angles_degrees": [88.7, 100.0, 140.2], "iao_charge": -0.8, "iao_charge_in_the_clean_stack": -0.84}], "new_bonds_angstrom": {"Si130–O248": 1.65, "Si130–C290": 1.88, "O167–C290": 1.3, "O173–Hf231": 2.46, "Hf183–O236": 2.54, "O236–C290": 1.25}, "broken_bonds_angstrom": {"Si130–O167": 2.75, "Si130–O236": 2.65, "Hf148–O278": 3.06, "Hf150–O207": 2.99, "O248–Hf252": 3.66}, "largest_move_of_a_host_atom_angstrom": {"within 5 Å": 1.32, "beyond": 0.6}, "localised_orbitals": [{"eV": 1.56, "spin": "both", "filling": 0.0, "share_on_the_near_atoms": 0.96, "largest_shares": {"C290": 0.47, "O236": 0.17, "O167": 0.11}}], "included_correction_for_periodic_images_eV": -0.43, "near_atoms_angstrom": {"C290": [-0.46, -0.17, 0.84], "O236": [-0.73, 0.89, 0.24], "Si130": [0.56, -1.39, -0.16], "O248": [1.57, -0.42, -1.05], "O167": [-1.2, -0.62, 1.82], "O282": [-0.68, -1.97, -0.96], "Hf198": [1.52, 1.68, -0.63], "O256": [1.85, 1.75, 1.29], "O189": [1.29, -2.48, 0.73], "O262": [-3.1, -0.94, 0.09], "O139": [-1.65, 1.81, -2.17], "Si286": [-2.87, -0.55, 1.63], "Hf183": [-3.02, 1.16, -0.84], "O191": [1.04, 1.75, -2.69], "O163": [0.4, 3.37, -0.8], "O212": [0.1, -0.65, -3.44], "O272": [-3.25, 1.04, 1.49], "Hf213": [-2.57, -2.26, -1.6], "O207": [-1.98, -2.46, -3.49], "Hf267": [-0.13, -2.27, -4.75], "Hf158": [-1.78, -4.67, -3.61], "O274": [-1.6, -3.6, -5.64], "O224": [-4.51, -1.78, -5.0], "O234": [-3.73, -4.63, -4.38], "Hf150": [-3.52, -3.34, -5.9], "O143": [3.6, 0.02, -7.53], "O219": [4.57, 2.63, -6.97], "O251": [-4.81, 0.53, -7.71], "O265": [-4.68, -2.49, -7.51], "O175": [2.67, 2.18, -8.62], "O154": [-3.84, -4.87, -7.38], "Hf148": [4.48, 1.34, -8.97], "O230": [-4.79, 2.23, -9.63], "O128": [4.31, 0.5, -10.72], "O278": [4.54, 3.98, -10.5], "Hf190": [-4.45, 3.54, -11.16], "Hf231": [3.67, 5.19, -11.68]}}, "change of HSE06's formation energy in a cell of twice the area, eV": 0.26, "higher_forms_without_the_electronic_search": {"r²SCAN": [{"eV_higher": 0.46, "net_spin_moment_mu_B": 0, "new_bonds_angstrom": {"Si130–O248": 1.66, "Hf161–O186": 2.4, "O167–C290": 1.18, "O173–Hf231": 2.5, "O236–C290": 1.47, "Si286–C290": 1.91}, "broken_bonds_angstrom": {"Si130–O167": 3.41, "Hf148–O278": 2.97, "Hf150–O207": 2.96, "O167–Si286": 2.81, "O248–Hf252": 3.54}}, {"eV_higher": 0.51, "net_spin_moment_mu_B": 0, "new_bonds_angstrom": {"Si130–O248": 1.66, "Hf161–O186": 2.34, "O167–C290": 1.29, "O173–Hf231": 2.48, "Hf183–O236": 2.37, "O236–C290": 1.26, "Si286–C290": 1.92}, "broken_bonds_angstrom": {"Si130–O236": 2.92, "Hf148–O278": 3.02, "Hf150–O207": 3.17, "O167–Si286": 2.88, "O248–Hf252": 3.74}}, {"eV_higher": 1.07, "net_spin_moment_mu_B": 0, "new_bonds_angstrom": {"Si130–O248": 1.65, "Hf161–O186": 2.37, "O167–C290": 1.31, "O173–Hf231": 2.54, "Hf183–C290": 2.47, "O236–C290": 1.35}, "broken_bonds_angstrom": {"Si130–O167": 3.01, "Hf148–O278": 2.89, "Hf150–O207": 3.05, "O248–Hf252": 3.43}}, {"eV_higher": 1.66, "net_spin_moment_mu_B": 0, "new_bonds_angstrom": {"Hf161–O186": 2.52, "O236–C290": 1.33, "O256–C290": 1.36}, "broken_bonds_angstrom": {"Hf150–O207": 2.94, "O248–Hf252": 2.97}}]}}, {"charge": "+1", "formation_energy_eV": {"HSE06": 3.45, "HISS": 3.32, "r²SCAN": 3.8}, "in_HSE06": {"net_spin_moment_mu_B": 1, "atoms": [{"atom": "C290", "bonds_angstrom": {"O167": 1.362, "O236": 1.364, "Si130": 1.823}, "bond_angles_degrees": [111.4, 118.0, 120.5], "iao_charge": 0.01}, {"atom": "Si130", "bonds_angstrom": {"O282": 1.593, "O189": 1.609, "O248": 1.678, "C290": 1.823}, "bond_angles_degrees": [101.5, 107.8, 109.8, 111.8, 112.6, 113.0], "iao_charge": 1.61, "iao_charge_in_the_clean_stack": 1.79}, {"atom": "O167", "bonds_angstrom": {"C290": 1.362, "Si286": 1.637}, "bond_angles_degrees": [115.7], "iao_charge": -0.6, "iao_charge_in_the_clean_stack": -0.91}, {"atom": "O236", "bonds_angstrom": {"C290": 1.364, "Hf183": 2.271, "Hf198": 2.342}, "bond_angles_degrees": [93.9, 125.9, 137.1], "iao_charge": -0.6, "iao_charge_in_the_clean_stack": -0.88}, {"atom": "Hf148", "bonds_angstrom": {"O128": 1.957, "O230": 1.97, "O175": 2.021, "O143": 2.124, "O251": 2.185, "O219": 2.366}, "iao_charge": 1.58, "iao_charge_in_the_clean_stack": 1.58}, {"atom": "O278", "bonds_angstrom": {"Hf231": 1.891, "Hf190": 2.059}, "bond_angles_degrees": [110.9], "iao_charge": -0.71, "iao_charge_in_the_clean_stack": -0.74}, {"atom": "Hf150", "bonds_angstrom": {"O274": 1.945, "O234": 1.995, "O224": 2.039, "O265": 2.174, "O154": 2.175}, "iao_charge": 1.6, "iao_charge_in_the_clean_stack": 1.61}, {"atom": "O207", "bonds_angstrom": {"Hf213": 2.024, "Hf158": 2.193, "Hf267": 2.245}, "bond_angles_degrees": [89.4, 99.7, 137.2], "iao_charge": -0.8, "iao_charge_in_the_clean_stack": -0.84}], "new_bonds_angstrom": {"Si130–O248": 1.68, "Si130–C290": 1.82, "O167–C290": 1.36, "O173–Hf231": 2.51, "Hf183–O236": 2.27, "O236–C290": 1.36}, "broken_bonds_angstrom": {"Si130–O167": 2.78, "Si130–O236": 2.65, "Hf148–O278": 3.06, "Hf150–O207": 2.92, "O248–Hf252": 3.65}, "largest_move_of_a_host_atom_angstrom": {"within 5 Å": 1.36, "beyond": 0.59}, "hirshfeld_spins": {"C290": 0.51, "O236": 0.13, "O167": 0.11}, "hyperfine_couplings_MHz": [{"atom": "C290", "isotope": "C-13", "isotropic": 137.6, "principal_values": [67.1, 68.2, 277.4]}, {"atom": "O236", "isotope": "O-17", "isotropic": -19.5, "principal_values": [-61.3, 0.2, 2.7]}, {"atom": "O167", "isotope": "O-17", "isotropic": -28.8, "principal_values": [-59.0, -15.0, -12.5]}, {"atom": "Si130", "isotope": "Si-29", "isotropic": -33.4, "principal_values": [-46.2, -29.1, -25.0]}], "localised_orbitals": [{"eV": -0.34, "spin": "up", "filling": 1.0, "share_on_the_near_atoms": 0.98, "largest_shares": {"C290": 0.49, "O236": 0.16, "O167": 0.12}}], "included_correction_for_periodic_images_eV": -0.14, "near_atoms_angstrom": {"C290": [-0.37, -0.11, 0.81], "O236": [-0.81, 0.91, 0.02], "Si130": [0.47, -1.4, -0.18], "O248": [1.53, -0.48, -1.1], "Hf198": [1.35, 1.6, -0.58], "O167": [-1.11, -0.44, 1.89], "O282": [-0.64, -2.13, -1.06], "O189": [1.24, -2.48, 0.73], "O256": [1.89, 1.84, 1.27], "O262": [-3.0, -0.98, 0.12], "Hf183": [-2.91, 1.15, -0.81], "Si286": [-2.73, -0.55, 1.65], "O191": [0.97, 1.74, -2.67], "O139": [-1.71, 1.88, -2.26], "O163": [0.36, 3.38, -0.8], "O212": [0.08, -0.67, -3.47], "O272": [-3.26, 1.02, 1.49], "Hf213": [-2.55, -2.27, -1.58], "O207": [-2.02, -2.49, -3.52], "Hf267": [-0.15, -2.29, -4.75], "Hf158": [-1.81, -4.67, -3.61], "O274": [-1.61, -3.62, -5.67], "O224": [-4.52, -1.79, -5.0], "O234": [-3.76, -4.66, -4.4], "Hf150": [-3.53, -3.34, -5.88], "O143": [3.6, 0.01, -7.52], "O219": [4.55, 2.62, -6.97], "O251": [-4.81, 0.52, -7.69], "O265": [-4.69, -2.49, -7.51], "O175": [2.67, 2.16, -8.62], "O154": [-3.86, -4.88, -7.38], "Hf148": [4.47, 1.32, -8.94], "O230": [-4.8, 2.21, -9.63], "O128": [4.29, 0.49, -10.71], "O278": [4.53, 3.97, -10.47], "Hf190": [-4.46, 3.53, -11.13], "Hf231": [3.67, 5.18, -11.64]}}, "change of HSE06's formation energy in a cell of twice the area, eV": 0.21, "higher_forms_without_the_electronic_search": {"r²SCAN": [{"eV_higher": 0.53, "net_spin_moment_mu_B": 1, "new_bonds_angstrom": {"Si130–O248": 1.68, "Hf161–O186": 2.35, "O167–C290": 1.35, "O173–Hf231": 2.51, "Hf183–O236": 2.19, "O236–C290": 1.38, "Si286–C290": 1.86}, "broken_bonds_angstrom": {"Si130–O236": 2.87, "Hf148–O278": 3.07, "Hf150–O207": 3.05, "O167–Si286": 2.9, "Hf172–O207": 2.9, "O248–Hf252": 3.73}}]}}, {"charge": "0", "formation_energy_eV": {"HSE06": 3.99, "HISS": 4.05, "r²SCAN": 3.99}, "in_HSE06": {"net_spin_moment_mu_B": 0, "atoms": [{"atom": "C290", "bonds_angstrom": {"O236": 1.255, "Si130": 1.917, "Hf198": 2.317}, "bond_angles_degrees": [104.0, 114.6, 141.3], "iao_charge": -0.19}, {"atom": "Si130", "bonds_angstrom": {"O282": 1.592, "O189": 1.616, "O167": 1.645, "C290": 1.917}, "bond_angles_degrees": [100.6, 102.2, 109.9, 110.6, 112.3, 120.5], "iao_charge": 1.65, "iao_charge_in_the_clean_stack": 1.79}, {"atom": "O236", "bonds_angstrom": {"C290": 1.255, "Hf183": 2.109}, "bond_angles_degrees": [154.7], "iao_charge": -0.41, "iao_charge_in_the_clean_stack": -0.88}, {"atom": "Hf198", "bonds_angstrom": {"O256": 1.962, "O205": 2.068, "O248": 2.104, "O191": 2.145, "O163": 2.181, "C290": 2.317}, "iao_charge": 1.56, "iao_charge_in_the_clean_stack": 1.64}], "new_bonds_angstrom": {"Si130–C290": 1.92, "Hf183–O236": 2.11, "Hf198–C290": 2.32, "O236–C290": 1.25}, "broken_bonds_angstrom": {"Si130–O236": 2.53, "Hf198–O236": 3.06}, "largest_move_of_a_host_atom_angstrom": {"within 5 Å": 1.41, "beyond": 0.18}, "localised_orbitals": [{"eV": -1.18, "spin": "both", "filling": 1.0, "share_on_the_near_atoms": 0.93, "largest_shares": {"C290": 0.37, "O236": 0.26, "Si130": 0.09, "Hf198": 0.07}}, {"eV": 1.87, "spin": "both", "filling": 0.0, "share_on_the_near_atoms": 0.94, "largest_shares": {"C290": 0.5, "O236": 0.17}}], "included_correction_for_periodic_images_eV": 0.0, "near_atoms_angstrom": {"C290": [0.0, 0.0, 0.0], "O236": [-1.11, 0.58, -0.03], "Si130": [-0.42, -1.79, 0.53], "Hf198": [1.79, 1.32, -0.64], "O282": [-1.17, -2.35, -0.76], "O167": [-1.5, -1.51, 1.74], "O248": [2.42, -0.55, -1.38], "O256": [1.99, 1.59, 1.29], "O189": [0.75, -2.82, 0.97], "O163": [0.49, 3.06, -0.8], "Hf183": [-3.0, 1.03, -0.84], "O191": [1.16, 1.56, -2.68], "O139": [-1.69, 1.71, -2.28], "Si286": [-2.96, -0.84, 1.54], "O272": [-3.07, 0.84, 1.56], "O212": [0.07, -0.83, -3.47], "O262": [-3.47, -1.03, 0.01], "O205": [3.42, 2.06, -1.67]}}, "change of HSE06's formation energy in a cell of twice the area, eV": -0.01, "higher_forms_without_the_electronic_search": {"HSE06": [{"eV_higher": 0.15, "net_spin_moment_mu_B": 0, "new_bonds_angstrom": {"Si130–C290": 1.88, "Hf134–O166": 2.74, "Hf183–O236": 2.49, "Hf198–C290": 2.21, "O236–C290": 1.27}, "broken_bonds_angstrom": {"Si130–O236": 2.68}}], "r²SCAN": [{"eV_higher": 0.09, "net_spin_moment_mu_B": 0, "new_bonds_angstrom": {"Si130–C290": 1.88, "Hf183–O236": 2.5, "Hf198–C290": 2.21, "O236–C290": 1.28}, "broken_bonds_angstrom": {"Si130–O236": 2.68, "Hf172–O207": 2.85}}, {"eV_higher": 0.38, "net_spin_moment_mu_B": 0, "new_bonds_angstrom": {"Si130–C290": 1.9, "O167–C290": 1.22, "Si286–C290": 1.91}, "broken_bonds_angstrom": {"Si130–O167": 2.82, "O167–Si286": 2.72}}, {"eV_higher": 0.57, "net_spin_moment_mu_B": 0, "new_bonds_angstrom": {"Si130–C290": 1.92, "Hf183–C290": 2.47, "O236–C290": 1.24, "O263–Hf280": 2.43}, "broken_bonds_angstrom": {"Si130–O236": 2.74, "Hf172–O207": 3.02}}, {"eV_higher": 0.79, "net_spin_moment_mu_B": 0, "new_bonds_angstrom": {"Si130–O248": 1.7, "Si130–C290": 1.8, "Hf161–O186": 2.51, "O167–C290": 1.43, "O173–Hf231": 2.62, "Hf183–O236": 2.12, "Hf198–C290": 2.31, "O236–C290": 1.45}, "broken_bonds_angstrom": {"Si130–O167": 2.79, "Si130–O236": 2.65, "Hf148–O278": 2.94, "Hf172–O207": 2.95, "O248–Hf252": 3.5}}, {"eV_higher": 0.82, "net_spin_moment_mu_B": 0, "new_bonds_angstrom": {"Si130–C290": 1.9, "Hf134–O166": 2.57, "O236–C290": 1.24, "Si286–C290": 1.99}, "broken_bonds_angstrom": {"Si130–O236": 2.93, "O248–Hf252": 3.08}}, {"eV_higher": 0.85, "net_spin_moment_mu_B": 0, "new_bonds_angstrom": {"Hf183–C290": 2.46, "Hf198–C290": 2.31, "O236–C290": 1.31}, "broken_bonds_angstrom": {"Hf172–O207": 2.86}}, {"eV_higher": 1.72, "net_spin_moment_mu_B": 0, "new_bonds_angstrom": {"Hf183–C290": 2.39, "O236–C290": 1.3, "Si286–C290": 1.95}}]}}, {"charge": "−1", "formation_energy_eV": {"HSE06": 5.12, "HISS": 5.37, "r²SCAN": 4.77}, "in_HSE06": {"net_spin_moment_mu_B": 1, "atoms": [{"atom": "C290", "bonds_angstrom": {"O236": 1.356, "Si130": 1.843, "Hf198": 2.2}, "bond_angles_degrees": [102.6, 114.3, 142.8], "iao_charge": -0.49}, {"atom": "Si130", "bonds_angstrom": {"O282": 1.608, "O189": 1.634, "O167": 1.665, "C290": 1.843}, "bond_angles_degrees": [103.8, 106.7, 107.0, 108.3, 109.9, 120.4], "iao_charge": 1.63, "iao_charge_in_the_clean_stack": 1.79}, {"atom": "O236", "bonds_angstrom": {"C290": 1.356, "Hf183": 1.955}, "bond_angles_degrees": [152.1], "iao_charge": -0.49, "iao_charge_in_the_clean_stack": -0.88}, {"atom": "Hf198", "bonds_angstrom": {"O256": 1.972, "O248": 2.143, "O191": 2.159, "O205": 2.161, "O163": 2.195, "C290": 2.2}, "iao_charge": 1.55, "iao_charge_in_the_clean_stack": 1.64}], "new_bonds_angstrom": {"Si130–C290": 1.84, "Hf183–O236": 1.95, "Hf198–C290": 2.2, "O236–C290": 1.36}, "broken_bonds_angstrom": {"Si130–O236": 2.52, "Hf198–O236": 3.02}, "largest_move_of_a_host_atom_angstrom": {"within 5 Å": 1.49, "beyond": 0.23}, "hirshfeld_spins": {"C290": 0.53, "O236": 0.14, "Hf198": 0.09}, "hyperfine_couplings_MHz": [{"atom": "C290", "isotope": "C-13", "isotropic": 51.7, "principal_values": [-9.4, -6.4, 170.9]}, {"atom": "O236", "isotope": "O-17", "isotropic": -11.8, "principal_values": [-55.4, 9.2, 10.8]}, {"atom": "Si130", "isotope": "Si-29", "isotropic": 39.0, "principal_values": [34.1, 40.6, 42.3]}, {"atom": "Hf198", "isotope": "Hf-177", "isotropic": -37.9, "principal_values": [-41.2, -39.0, -33.4]}], "localised_orbitals": [{"eV": -0.83, "spin": "up", "filling": 1.0, "share_on_the_near_atoms": 0.93, "largest_shares": {"C290": 0.36, "O236": 0.26, "Si130": 0.09, "Hf198": 0.08}}, {"eV": -0.59, "spin": "down", "filling": 1.0, "share_on_the_near_atoms": 0.94, "largest_shares": {"C290": 0.38, "O236": 0.24, "Hf198": 0.09, "Si130": 0.09}}, {"eV": 0.46, "spin": "up", "filling": 1.0, "share_on_the_near_atoms": 0.97, "largest_shares": {"C290": 0.54, "O236": 0.18}}], "included_correction_for_periodic_images_eV": -0.11, "near_atoms_angstrom": {"C290": [-0.01, -0.04, -0.09], "O236": [-1.21, 0.58, -0.05], "Si130": [-0.43, -1.75, 0.48], "Hf198": [1.68, 1.26, -0.62], "O167": [-1.49, -1.49, 1.74], "O282": [-1.25, -2.48, -0.69], "O248": [2.49, -0.57, -1.39], "O256": [2.05, 1.65, 1.28], "O189": [0.75, -2.78, 0.95], "O163": [0.45, 3.07, -0.8], "Hf183": [-2.95, 1.03, -0.81], "O191": [1.15, 1.55, -2.69], "O139": [-1.72, 1.75, -2.34], "Si286": [-2.95, -0.85, 1.54], "O212": [0.08, -0.85, -3.49], "O272": [-3.13, 0.82, 1.6], "O262": [-3.5, -1.05, 0.03], "O205": [3.39, 2.06, -1.67]}}, "change of HSE06's formation energy in a cell of twice the area, eV": 0.03, "higher_forms_without_the_electronic_search": {"r²SCAN": [{"eV_higher": 1.02, "net_spin_moment_mu_B": 1, "new_bonds_angstrom": {"O149–Hf150": 2.18, "Hf161–O186": 2.65, "Hf183–C290": 2.25, "Hf197–O212": 2.71, "O236–C290": 1.45, "Si286–C290": 1.93}, "broken_bonds_angstrom": {"Hf150–O154": 3.07, "Hf183–O262": 3.04, "O248–Hf252": 3.14, "O272–Si286": 2.7}}, {"eV_higher": 1.1, "net_spin_moment_mu_B": 1, "new_bonds_angstrom": {"Hf183–C290": 2.26, "O236–C290": 1.45, "Si286–C290": 1.93}}]}}], "charges_tried_and_not_held": {"HSE06": {"−2": "an electron lay in the stack's own empty states, wholly or in part"}, "r²SCAN": {"−2": "an electron lay in the stack's own empty states, wholly or in part"}}, "agreement_of_the_functionals": {"formation_energies_of_one_sign": "4 of 4"}, "run_times": ["r²SCAN relaxation in our DFT code (289 atoms): 183 s on 16 vCPUs (AMD EPYC).", "search of the defect's forms with the learned potential PET-MAD, 2 runs (290 atoms): 635 to 1,367 s each on 16 vCPUs (AMD EPYC).", "r²SCAN single point with a search for lower states in our DFT code (289 atoms): 187 s on 32 vCPUs (AMD EPYC).", "r²SCAN rough single points on the proposed forms in our DFT code, 8 runs (290 atoms): 273 to 417 s each on 16 vCPUs (AMD EPYC 9755, Intel Xeon 6975P-C).", "r²SCAN relaxation in our DFT code, 39 runs (289 to 290 atoms): 17 to 68 s each on one H100.", "relaxations with a learned potential, and not DFT, 6 runs (290 atoms): 11 to 28 s each on one shared H100.", "r²SCAN single point with a search for lower states in our DFT code, 4 runs (290 atoms): 20 to 39 s each on one H100.", "HSE06 relaxation in our DFT code (289 atoms): 627 s on 32 vCPUs (AMD EPYC).", "HSE06 single point with a search for lower states in our DFT code (289 atoms): 73 s on one H200.", "HSE06 relaxation in our DFT code, 10 runs (290 to 579 atoms): 28 to 226 s each on one H100.", "HSE06 single point with a search for lower states in our DFT code, 6 runs (290 atoms): 69 to 272 s each on one H100.", "HISS single point with a search for lower states in our DFT code, 4 runs (290 atoms): 84 to 113 s each on one H100.", "HISS single point with a search for lower states in our DFT code (289 atoms): 122 s on one H200.", "TASK single point with a search for lower states in our DFT code, 4 runs (290 atoms): 20 to 35 s each on one H100.", "TASK single point with a search for lower states in our DFT code (289 atoms): 224 s on 32 vCPUs (AMD EPYC).", "HSE06 relaxation in our DFT code (578 atoms): 91 s on one H200."]}